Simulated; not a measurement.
{"formula": "Ti6TaSn", "space_group": "Amm2", "property": "relaxed structure and formation energy", "method": {"name": "r²SCAN", "program": "dft", "known_error": "On alloys and other crystals with few anions or none in our tests, it missed measured formation enthalpies by 0.05 eV per atom and volumes by 1.5% on average. Its competing phases and elements may have used any of our builds. Put on one zero, their energies agreed within 0.13 meV per atom in nine of ten, but about one magnetic run in fifty ended in another state."}, "notes": ["A learned potential took the relaxation's first steps, and DFT finished it. No distortion of lower symmetry was looked for, except any that an order of spins or orbitals brings, so the crystal may be unstable against one.", "The values with spin–orbit coupling rest on a further run, with no atom moved and the spins started along c. All the others leave it out.", "The hull is built from a list of measured and predicted phases of these elements, in the same method. Most of those were relaxed by a learned potential and then loosely by DFT, which in a few left the potential's cell as it was.", "In our tests the cohesive energies of 22 transition metals missed by 0.4 eV per atom on average, and a compound carries its elements' errors in proportion.", "The states at the Fermi level are averaged over about 0.1 eV.", "A label such as Ti1 counts that element's sites, in the structure's order.", "The formation energy is relative to ω-Ti (lower in r²SCAN than its usual form), bcc Ta and grey Sn.", "Our list of phases has no other structure of this formula, so none was compared.", "r²SCAN puts grey tin, the reference for Sn, about 0.1 eV per atom too far below white tin, the metal (against the real difference in Mehl et al., arXiv:2010.07168). So a metal's formation energy can be about 0.1 eV too high for each Sn atom, as our fit to measured intermetallics also finds, with a wide scatter. That changes its energy above the hull only where elemental Sn is a competing phase."], "caution": "Some of these results are doubtful; see the notes after them.", "values": {"formation_energy_eV_per_atom": -0.069, "energy_above_hull_meV_per_atom": 104, "cohesive_energy_eV_per_atom": 4.98, "band_gap_eV": 0.0, "states_at_fermi_level_per_eV_per_atom": 1.05, "unenhanced_sommerfeld_coefficient_mJ_per_K2_per_mol_of_atoms": 2.48, "density_g_per_cm3": 6.86, "volume_Å3_per_atom": 17.76, "magnetic_order": "antiferromagnetic", "kind_of_order_is_decided_in_this_method": false, "net_moment_μB_per_formula_unit": 0.0, "formation_energy_with_spin_orbit_eV_per_atom": -0.071, "band_gap_with_spin_orbit_eV": 0.0, "states_at_fermi_level_with_spin_orbit_per_eV_per_atom": 1.06, "dimensions_of_bonding": 3, "is_polar": true, "nearest_neighbours_Å": {"Ti–Ta": 2.85, "Ti–Ti": 2.86, "Ti–Sn": 2.89}, "neighbours": {"Ti1": "8 Ti (6 at 2.88 and 2 at 2.96 Å), 2 Sn at 3.00 Å and 2 Ta at 3.01 Å [anticuboctahedron]", "Ti2": "8 Ti (4 at 2.86, 2 at 2.89 and 2 at 2.95 Å), 2 Ta at 2.95 Å and 2 Sn at 3.01 Å [anticuboctahedron]", "Ti3": "2 Ta at 2.85 and 2.99 Å, 8 Ti at 2.86 to 3.06 Å and 2 Sn at 2.89 Å [anticuboctahedron]", "Ti4": "8 Ti at 2.88 to 3.05 Å, 2 Ta at 2.88 Å and 2 Sn at 2.90 and 2.94 Å [anticuboctahedron]", "Ta": "12 Ti at 2.85 to 3.01 Å [anticuboctahedron]", "Sn": "12 Ti at 2.89 to 3.01 Å [anticuboctahedron]"}, "lowest_mixture_of_other_formulas": [{"formula": "Ti3Sn", "space_group": "Pm-3n", "share_of_atoms": 0.5, "formation_energy_eV_per_atom": -0.344, "structure_is_by_analogy": true}, {"formula": "Ti", "share_of_atoms": 0.375}, {"formula": "Ta", "space_group": "P-42_1m", "share_of_atoms": 0.125, "formation_energy_eV_per_atom": -0.01, "lies_below_the_elements_reference": true, "structure_is_from": "the Materials Project"}], "energy_above_that_mixture_meV_per_atom": 104}, "structure": {"cell": {"a": 4.719, "b": 6.017, "c": 10.008}, "sites": [["Ti", "2a", 0, 0, 0], ["Ti", "2b", 0.5, 0, 0.3136], ["Ti", "4d", 0, 0.2458, 0.2467], ["Ti", "4e", 0.5, 0.2467, 0.5614], ["Ta", "2a", 0, 0, 0.4904], ["Sn", "2b", 0.5, 0, 0.8154]], "relaxed_in": "r²SCAN", "before_relaxation": {"source": "a calculated one from the Alexandria database", "space_group": "Amm2", "cell": {"a": 4.734, "b": 5.982, "c": 10.064}, "sites": [["Ti", "2a", 0, 0, 0], ["Ti", "2b", 0.5, 0, 0.3168], ["Ti", "4d", 0, 0.2456, 0.2462], ["Ti", "4e", 0.5, 0.2467, 0.5662], ["Ta", "2a", 0, 0, 0.4908], ["Sn", "2b", 0.5, 0, 0.8193]]}}, "notes_on_the_results": {"notes": ["The magnetic order is undecided, since the lowest states are too close to rank with confidence. DFT often gives a metal weak moments that the real one lacks, so this one's may not be real."]}, "run_times": {"relaxation_and_ground_state": ["The learned potential PET-MAD, first guess at the structure, which DFT may not use (8 atoms): 12 s on 4 vCPUs (Intel Xeon).", "r²SCAN single point, 7 runs (8 atoms): from 13 s (252 k-points, light settings) to 31 s (256 k-points, spin-polarised, light settings) on 4 vCPUs (AMD EPYC), summing to 3.1 min.", "r²SCAN single point, 9 runs (spin-polarised): from 24 s (16 atoms, 120 k-points, light settings) to 2.4 min (16 atoms, 336 k-points) on 16 vCPUs, summing to 6.8 min.", "r²SCAN relaxation (8 atoms, 256 k-points, spin-polarised, 9 steps): 2.4 min on 16 vCPUs (Intel Xeon).", "r²SCAN single point with band energies (16 atoms, 336 k-points, bands at 252 k-points, spin-polarised): 2.2 min on 16 vCPUs (AMD EPYC).", "r²SCAN single point with density of states (16 atoms, 80 k-points, 640-point k-mesh for the density of states, spin-polarised): 33 s on 16 vCPUs (AMD EPYC).", "r²SCAN+SOC single point with density of states (16 atoms, 80 k-points, 640-point k-mesh for the density of states): 2.9 min on 16 vCPUs (AMD EPYC).", "Together these used 4.2 vCPU-hours."]}}